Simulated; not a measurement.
{"formula": "Fe2Pd7Pt2", "space_group": "P-1", "property": "Bader charges", "method": {"name": "r²SCAN, with Bader's analysis of the density", "program": "our DFT code", "known_error": "In our tests on over 100 crystals, our DFT code's and VASP's mean charges of an element differed by 0.01 e in the median, and by about 0.3 e at most, in perchlorates, where our DFT code's match a calculation with all the electrons."}, "notes": ["Sites are numbered by element in the order of the structure's list, and are given only where an element's atoms differ by 0.05 e or more.", "A Bader charge is not an oxidation state: in a salt it's usually smaller, and in an alloy it also counts how the atoms share the space.", "Our own script averages the atoms' charges, and gives any maximum of the density on a bond between two like atoms of a non-metal or metalloid to those atoms.", "Electrons between the atoms, as in an electride, count as an atom's unless the density has a maximum there.", "The values leave out spin–orbit coupling.", "The remaining notes are on the crystal's structure and ground state.", "r²SCAN puts the magnetic metals Cr, Fe and Co too low in energy beside many of their compounds, so one that has been made can seem unstable, most of all where that element is among its competing phases.", "r²SCAN can give a metal moments that are too large, or that the real one lacks, and can choose the wrong order."], "values": {"mean_charges_e": {"Fe": 0.89, "Pd": -0.12, "Pt": -0.48}, "charges_of_unlike_sites_e": {"Pd1": -0.09, "Pd2": -0.09, "Pd3": -0.12, "Pd4": -0.16}, "mean_basin_volumes_Å3": {"Fe": 10.4, "Pd": 15.0, "Pt": 17.4}}, "structure": {"cell": {"a": 4.705, "b": 6.161, "c": 6.21, "alpha": 107.48, "beta": 104.99, "gamma": 98.45}, "sites": [["Fe", "2i", 0.1004, 0.8133, 0.3627], ["Pd", "1a", 0, 0, 0], ["Pd", "2i", 0.1864, 0.6294, 0.7242], ["Pd", "2i", 0.2677, 0.4534, 0.0924], ["Pd", "2i", 0.4461, 0.088, 0.8092], ["Pt", "2i", 0.3483, 0.2584, 0.453]], "relaxed_in": "r²SCAN", "starting_structure": "a calculated one from the Alexandria database"}, "ground_state": {"method": "r²SCAN", "program": "our DFT code", "energy_above_hull_meV_per_atom": 15, "magnetic_order": "ferromagnetic"}, "run_times": {"this_property": ["Our DFT code, r²SCAN single point with Bader charges (11 atoms, 616 k-points, spin-polarised): 2.3 min on 16 vCPUs (AMD EPYC)."]}}